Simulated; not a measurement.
{"formula": "V3Ga", "space_group": "Pm-3n", "property": "optical response and colour of a metal", "method": {"name": "r²SCAN", "program": "dft", "known_error": "In our tests on 21 metals, its reflectance near 633 nm missed the measured one by 4 percentage points in the median, but by 19 to 28 in copper, TiN and AuAl₂, and in an earlier test by 38 in VN."}, "notes": ["The spectrum is that of independent particles, without local fields or spin–orbit coupling. The free electrons' damping isn't calculated, but taken as 0.1 eV. The transitions between bands are smeared by 0.1 eV, and their lifetimes, which would smooth peaks and dips, are left out.", "A reflectance is a flat surface's at normal incidence, and the colour is that of its mirror reflection in daylight. They and ε are means over polarisations. The film is free-standing and has that mean ε, and the sunlight is AM1.5G. The sphere is far smaller than the wavelength, and a value for a range is a mean over photon energy. The dip is the lowest clear local minimum from 390 to 750 nm, and its place is only rough.", "These are the figures of the magnetic order that is given, and can change much with that order. The plasma energy and colour can be far off if the moments are false. Its magnetic order, with its orbitals, has less symmetry than the structure, and so adds to any difference between polarisations. Domains, or warmth, would average that part out.", "The lowest plasmon is taken as the first energy at which ε₁ rises through zero with an ε₂ under 2, or under 5 if that zero is sharp. The strongest peak of energy loss can lie far higher. Over 8 eV ε₁ often grazes zero, so the plasmon can be many eV wide, and another zero could have counted. Its energy hasn't been tested against measurement.", "The remaining notes are on the crystal's structure and ground state.", "A real form can lie above another if it is made at high pressure or temperature. DFT can also misrank two forms, as r²SCAN puts rutile above anatase, and hcp Co above bcc.", "r²SCAN can give a metal moments that are too large, or that the real one lacks, and can choose the wrong order."], "caution": "The crystal's structure or ground state is in some doubt; see the notes after the results.", "values": {"unscreened_plasma_energy_of_free_electrons_eV": 2.33, "polarisation_of_plasmon_and_onset": "in the direction in which the crystal conducts best", "lowest_plasmon_eV": 19.09, "interband_onset_eV": null, "reflectance_percent": {"450 nm": 56, "550 nm": 58, "633 nm": 56, "650 nm": 55}, "permittivity_at_633_nm": {"ε1": 7.2, "ε2": 28}, "dip_in_reflectance": {"wavelength_nm": 670, "reflectance_percent": 54}, "interband_ε2": {"0.5 eV": 76, "0.75 eV": 51, "1 eV": 41, "1.25 eV": 35, "1.5 eV": 28, "2 eV": 28, "3 eV": 20, "5 eV": 10}, "colour_CIELAB": {"L*": 80, "a*": -2, "b*": 1, "C*": 2}, "sunlight_absorbed_by_an_opaque_piece_percent": 41, "daylight_through_a_10_nm_film_percent": 15, "width_of_hyperbolic_range_eV": null, "absorption_of_a_small_sphere_in_water_um2_per_um3": {"400 to 700 nm": 11, "700 to 1350 nm": 4.2}, "mean_interband_ε2_from_800_to_2500_nm": 44}, "structure": {"cell": {"a": 4.815}, "sites": [["V", "6c", 0.25, 0, 0.5], ["Ga", "2a", 0, 0, 0]], "relaxed_in": "r²SCAN", "starting_structure": "a calculated one from the Materials Project"}, "ground_state": {"method": "r²SCAN", "program": "dft", "energy_above_hull_meV_per_atom": 29, "magnetic_order": "antiferromagnetic"}, "notes_on_the_results": {"notes": ["The free electrons' plasma energy is 2.33 eV (2.6 at 55° from c, 2.2 at 35° from c and 2.2 at 45° from a). The plasmon is given for light polarised in the direction in which the crystal conducts best. That polarisation's ε₁ first rises through zero at 0.71 eV, but with an ε₂ of 50 that is too damped to count as a plasmon. The lowest zero that is sharp, or has little loss, is the plasmon at 19.09 eV.", "For light polarised in the direction in which the crystal conducts best, the ε₂ of the transitions between bands is already over 1 at 0.3 eV, the lowest energy that is looked at, so no onset is given. A clear window, in which it stays under 1 just above the plasmon, is looked for only where the plasmon lies under 5 eV.", "At 633 nm, depending on the polarisation, the reflectance runs from 52 to 57%, a contrast of 5 points.", "The absorption of a small sphere of it in water has no strong, clear peak between 0.5 and 5 eV, but rises to 51 μm² per μm³ by 5 eV. The sphere's plasmon needs ε₁ near −3.5 and a small ε₂.", "From 2.27 eV to 2.91 eV, ε₁ is negative for one polarisation and positive for another, and that is the widest of several such stretches. But to count as hyperbolic it has to be larger in size than ε₂ in both, and no such range is 0.05 eV wide. Within that stretch it comes nearest at 2.45 eV, where ε is −3.1 + 26i at 39° from c and 3.3 + 26i at 55° from a.", "The order of its spins splits polarisations that the structure makes alike, so its contrast between polarisations and any hyperbolic range may owe something to that order, and aren't given as values.", "The remaining notes are on the crystal's structure and ground state.", "The crystal lies 29 meV per atom above another structure of this formula, one from our own calculations in space group Fm-3m.", "In its magnetic order, a distortion strains the crystal by up to 0.8% and shifts atoms by up to 0.05 Å, which is averaged out in the structure that is given."]}, "run_times": {"this_property": ["r²SCAN single point with independent-particle optics (8 atoms, 864 k-points, 66 empty bands, spin-polarised): 23 min on 16 vCPUs (AMD EPYC)."]}}